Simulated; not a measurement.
{"formula": "C2H2BF3IN", "space_group": "P2_1/c", "property": "band gap", "method": {"name": "HSE06, without phonons or spin–orbit coupling, but for the values that name the coupling", "program": "dft", "known_error": ""}, "notes": ["HSE06's band edges were sought on its k-mesh, at points where the ground state's bands lie at or near their edges, and where its own levels pointed to a narrower gap. So a place that symmetry doesn't fix is usually taken from those bands, and is only rough.", "The change that spin–orbit coupling makes to the gap is from HSE06 made self-consistent with it.", "Coordinates of k are in the reciprocal axes of the conventional cell."], "values": {"band_gap_eV": 3.97, "gap_type": "indirect", "valence_top_at": "Γ", "conduction_bottom_at": "near k = (0.54, 0, −0.38)", "least_direct_gap_eV": 4.03, "least_direct_gap_at": "near k = (0.54, 0, −0.29)", "band_gap_with_spin_orbit_eV": 3.69, "least_direct_gap_with_spin_orbit_eV": 3.83}, "structure": {"cell": {"a": 9.716, "b": 8.025, "c": 7.524, "beta": 109.97}, "sites": [["C", "4e", 0.1913, 0.028, 0.3917], ["C", "4e", 0.1902, 0.111, 0.2244], ["H", "4e", 0.1278, 0.0384, 0.1009], ["H", "4e", 0.1438, 0.2352, 0.2206], ["B", "4e", 0.1686, 0.631, 0.2019], ["N", "4e", 0.1904, 0.5376, 0.0266], ["I", "4e", 0.409, 0.1366, 0.2173], ["F", "4e", 0.0604, 0.7484, 0.1257], ["F", "4e", 0.1241, 0.5105, 0.3019], ["F", "4e", 0.2999, 0.7027, 0.3052]], "relaxed_in": "r²SCAN+rVV10", "starting_structure": "a measured one from the Crystallography Open Database"}, "ground_state": {"method": "r²SCAN+rVV10", "program": "dft", "energy_above_hull_meV_per_atom": 244, "band_gap_eV": 3.08, "band_gap_with_spin_orbit_eV": 2.83, "magnetic_order": "none"}, "notes_on_the_results": {"notes": ["The remaining notes are on the crystal's structure and ground state.", "Its volume ends 7% smaller than in the measured structure from which it began. The calculation leaves out thermal and zero-point expansion."]}, "run_times": {"this_property": ["HSE06 single point with band energies, 2 runs (40 atoms): 16 s (6 k-points, bands at 2 k-points) and 55 s (12 k-points, bands at 8 k-points) on 16 vCPUs (Intel Xeon).", "HSE06+SOC single point with band energies (40 atoms, 6 k-points, bands at 2 k-points): 2.6 min on 32 vCPUs (Intel Xeon).", "Together these used 1.7 vCPU-hours."]}}